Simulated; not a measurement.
{"formula": "Rb2IF7", "space_group": "C2/c", "property": "band gap", "method": {"name": "HSE06, without phonons or spin–orbit coupling, but for the values that name the coupling", "program": "dft"}, "notes": ["The change that spin–orbit coupling makes to the gap is from HSE06 made self-consistent with it."], "caution": "The crystal's structure or ground state is in some doubt; see the notes after the results.", "values": {"band_gap_eV": 4.96, "gap_type": "direct", "valence_top_at": "Γ", "conduction_bottom_at": "Γ", "least_direct_gap_eV": 4.96, "band_gap_with_spin_orbit_eV": 4.77, "least_direct_gap_with_spin_orbit_eV": 4.77}, "structure": {"cell": {"a": 14.526, "b": 6.809, "c": 9.055, "beta": 130.62}, "sites": [["Rb", "8f", 0.1745, 0.0277, 0.2504], ["I", "4e", 0, 0.5519, 0.25], ["F", "4e", 0, 0.848, 0.25], ["F", "8f", 0.0776, 0.3684, 0.024], ["F", "8f", 0.1103, 0.3006, 0.4181], ["F", "8f", 0.1613, 0.38, 0.8251]], "relaxed_in": "r²SCAN", "starting_structure": "a calculated one from the Alexandria database"}, "ground_state": {"method": "r²SCAN", "program": "dft", "energy_above_hull_meV_per_atom": 5, "band_gap_eV": 4.04, "band_gap_with_spin_orbit_eV": 3.87, "magnetic_order": "none"}, "notes_on_the_results": {"notes": ["The remaining notes are on the crystal's structure and ground state.", "The crystal's relaxation moved far from the starting structure.", "The crystal lies 5 meV per atom above another structure of this formula, one built by analogy with a form of Cs₂IF₇, in space group P-1."], "on_the_method": {"known_error": "In our tests on ten ionic halides to which it gave 4 to 6 eV, HSE06 was 1.1 to 2.6 eV narrower than the measured band gap."}}, "run_times": {"this_property": ["HSE06 single point with band energies (20 atoms, 18 k-points, bands at 5 k-points): 37 s on 16 vCPUs (Intel Xeon).", "HSE06 single point (20 atoms, 16 k-points): 25 s on 16 vCPUs (Intel Xeon).", "HSE06+SOC single point (20 atoms, 16 k-points): 2.2 min on 16 vCPUs (Intel Xeon).", "Together these used 52 vCPU-minutes."]}}